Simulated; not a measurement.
{"formula": "Nb5VIr2", "space_group": "P-4m2", "property": "plasma frequency and Fermi velocity", "method": {"name": "r²SCAN", "program": "The DFT code and BoltzTraP2 26.3.1", "known_error": "In our tests on 28 metals, its plasma frequencies missed the measured ones by 13% in the median and were mostly too high, most of all in the magnets Fe and FeSn, at 1.7 and 2.6 times the measured."}, "notes": ["BoltzTraP2 interpolated the bands from 955 irreducible k-points. The sums over the Fermi surface are at 300 K, without spin–orbit coupling. The plasma frequency is Drude's, unscreened. All electrons are taken to have one mean free path λ, which isn't calculated. Correlations that make electrons heavier are left out."], "structure": {"cell": {"a": 5.105, "c": 5.066}, "sites": [["Nb", "1a", 0, 0, 0], ["Nb", "4k", 0.2488, 0.5, 0.2531], ["V", "1d", 0, 0, 0.5], ["Ir", "2g", 0, 0.5, 0.7483]], "relaxed_in": "r²SCAN", "starting_structure": "a calculated one from the Open Quantum Materials Database"}, "values": {"plasma_frequency_eV": 3.96, "rms_fermi_velocity_1e5_m_per_s": 4.21, "resistivity_times_mean_free_path_1e-16_ohm_m2": 14.1, "lowest_plasma_frequency_eV": 3.82, "highest_plasma_frequency_eV": 4.03, "resistivity_times_mean_free_path_along_best_axis_1e-16_ohm_m2": 13.7, "resistivity_times_mean_free_path_along_worst_axis_1e-16_ohm_m2": 15.0}, "ground_state": {"method": "r²SCAN", "program": "dft", "energy_above_hull_meV_per_atom": 33, "magnetic_order": "none"}, "notes_on_the_results": {"notes": ["The plasma frequency is 4.03 eV in the ab plane and 3.82 along c, with a root mean square of 3.96. On their own k-mesh, these sums have 0.56 states per eV and atom at the Fermi level.", "The resistivity times λ is 13.7 × 10⁻¹⁶ Ω m² in the ab plane and 15.0 along c, with a harmonic mean of 14.1."]}, "run_times": {"this_property": ["r²SCAN single point with band energies, 2 runs (8 atoms, 320 k-points): 24 s (bands at 70 k-points) and 36 s (bands at 150 k-points) on 4 vCPUs (Intel Xeon).", "r²SCAN single point with band energies, 5 runs (8 atoms, 320 k-points): from 13 s (bands at 364 k-points) to 19 s (bands at 955 k-points) on 16 vCPUs (AMD EPYC), summing to 80 s.", "BoltzTraP2, band interpolation and Boltzmann transport, 4 runs (8 atoms, 8 bands): from 4 s (70 irreducible k-points) to 10 s (955 irreducible k-points) on 4 vCPUs (AMD EPYC), summing to 30 s.", "Together these used 27 vCPU-minutes."]}}